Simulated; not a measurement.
{"formula": "CsYPuI6", "space_group": "P312", "property": "Bader charges", "method": {"name": "r²SCAN+U (U = 1 eV on Pu), with Bader's analysis of the density", "program": "our DFT code", "known_error": "In our tests on over 100 crystals, our DFT code's and VASP's mean charges of an element differed by 0.01 e in the median, and by about 0.3 e at most, in perchlorates, where our DFT code's match a calculation with all the electrons."}, "notes": ["A Bader charge is not an oxidation state: in a salt it's usually smaller, and in an alloy it also counts how the atoms share the space.", "Our own script averages the atoms' charges, and gives any maximum of the density on a bond between two like atoms of a non-metal or metalloid to those atoms.", "The values leave out spin–orbit coupling.", "The remaining notes are on the crystal's structure and ground state.", "The ground state's two gaps alone don't show whether spin–orbit coupling has inverted the bands.", "With spin–orbit coupling a gap in r²SCAN+U is usually too narrow, unless the bands are inverted, so it needn't be nearer the real one than the gap without.", "r²SCAN+U can choose the wrong magnetic order, or give one to a crystal that really has none."], "caution": "The crystal's structure or ground state is in some doubt; see the notes after the results.", "values": {"mean_charges_e": {"Cs": 0.86, "Y": 1.97, "Pu": 1.47, "I": -0.72}, "mean_basin_volumes_Å3": {"Cs": 42.1, "Y": 16.3, "Pu": 26.1, "I": 55.9}}, "structure": {"cell": {"a": 8.048, "c": 8.672}, "sites": [["Cs", "1a", 0, 0, 0], ["Y", "1d", "1/3", "2/3", 0.5], ["Pu", "1f", "2/3", "1/3", 0.5], ["I", "6l", 0.0176, 0.3723, 0.2922]], "relaxed_in": "r²SCAN+U (U = 1 eV on Pu)", "starting_structure": "a calculated one from the Alexandria database"}, "ground_state": {"method": "r²SCAN+U", "program": "our DFT code", "energy_above_hull_meV_per_atom": 16, "magnetic_order": "ferromagnetic", "kind_of_order_is_decided_in_this_method": false}, "notes_on_the_results": {"notes": ["The basins leave out 14% of the cell, where the density is under 0.001 electrons per bohr³.", "The remaining notes are on the crystal's structure and ground state.", "The ground state's moments on plutonium are the spins alone, without the orbital moments that spin–orbit coupling brings. The real moments on plutonium, and their order, may be quite different, or they may vanish.", "The magnetic order is undecided, since the lowest states are too close to rank with confidence. The spins lie 8.0 Å or more apart and hardly couple, so they would be paramagnetic at all but the lowest temperatures."]}, "run_times": {"this_property": ["Our DFT code, r²SCAN+U single point with Bader charges (9 atoms, 96 k-points, spin-polarised): 6.2 min on 4 vCPUs (Intel Xeon)."]}}